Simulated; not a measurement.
{"formula": "RaTa2V2O11", "space_group": "R-3m", "property": "spin–orbit splittings at the band edges", "method": {"name": "r²SCAN with spin–orbit coupling", "program": "dft", "known_error": "In our tests on 11 semiconductors with no atom heavier than tellurium, r²SCAN's split-off energies were typically 5% under the measured ones (in Carrier and Wei, arXiv:cond-mat/0403409), while its gaps are usually too narrow, and its spin splittings have had only one test against measurement (Sakano et al., arXiv:1205.3005)."}, "notes": ["The bands, and so the gap, were made self-consistent with spin–orbit coupling, with no atom moved.", "The crystal has an inversion, which with time reversal keeps every level twofold, so no band's spins are split.", "Coordinates of k are in the reciprocal axes of the conventional cell.", "The remaining notes are on the crystal's structure and ground state.", "Nearly all the compounds of Ra from which the hull is built are copies of like elements' compounds, so a missing competing phase is likelier than usual.", "In our tests on thirteen oxides of pentavalent V, the gap in r²SCAN was from 13% narrower than the measured one to 30% wider, and more often wider.", "With spin–orbit coupling a gap in r²SCAN is usually too narrow, so it needn't be nearer the real one than the gap without."], "values": {"r²SCAN_gap_without_the_coupling_eV": 3.07, "r²SCAN_gap_with_the_coupling_eV": 2.96, "valence_top_at": "zone-boundary point k = (0, 0, 1.5)", "conduction_bottom_at": "Γ", "valence_spin_splitting_meV": 0, "valence_spin_splitting_coefficient_α_eV_Å": 0, "conduction_spin_splitting_meV": 0, "conduction_spin_splitting_coefficient_α_eV_Å": 0}, "structure": {"cell": {"a": 5.558, "c": 28.954}, "sites": [["Ra", "3a", 0, 0, 0], ["Ta", "6c", 0, 0, 0.1315], ["V", "6c", 0, 0, 0.4011], ["O", "6c", 0, 0, 0.3443], ["O", "9d", 0.5, 0, 0.5], ["O", "18h", 0.1617, 0.8383, 0.0854]], "relaxed_in": "r²SCAN", "starting_structure": "a guess, made by putting other elements into another crystal's structure, with its cell estimated from like compounds, by learned potentials and a fit to DFT's volumes"}, "ground_state": {"method": "r²SCAN", "program": "dft", "energy_above_hull_meV_per_atom": 0, "magnetic_order": "none"}, "notes_on_the_results": {"notes": ["Without the coupling, neither edge is a threefold level that lies clear of the other bands, so no split-off energy is given."]}, "run_times": {"this_property": ["r²SCAN+SOC single point with band energies (16 atoms, 32 k-points, with a search for the band edges over many further k-points): 2.0 min on 16 vCPUs (Intel Xeon)."]}}